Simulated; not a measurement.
{"material": "monolayer HfSe₂ on Cu(100)", "family": "contacts to monolayer semiconductors", "design": {"channel": "HfSe2", "contact": "Cu", "face": "(100)"}, "system": "monolayer HfSe₂ on Cu(100)", "channel": "HfSe₂", "contact": "Cu", "contact_structure": "fcc", "contact_face": "(100)", "method": "One unstrained sheet on a slab of the contact, relaxed in r²SCAN+rVV10 by our DFT code, with 0.1 eV of Gaussian smearing, from a structure that the learned potential PET-MAD had chosen and relaxed. The Fermi level and the electrostatic potential are from r²SCAN+rVV10 single points in our DFT code. The work of separation is from r²SCAN+rVV10 single points on the whole and its two parts, in our DFT code. The free sheet's HSE06 band edges, from our DFT code, with corrections for spin–orbit coupling and the k-mesh from r²SCAN+rVV10 in VASP 6.6.1 (our patched build), are placed by the electrostatic potential at the sheet's innermost atoms. The values are the cells' weighted mean. The sheet can shift the work function even of this contact's underside, so that is taken from a single point on each bare slab, with the contact's atoms left in place, in r²SCAN+rVV10 in our DFT code. The change in the vacuum level is counted from that bare underside too, so it includes any change that the sheet makes by moving the contact's top atoms.", "check_against_measurements": {"summary": "Against published spectra of 18 monolayers on clean conductors (such as those of Bruix et al.), hole barriers were 0.20 eV off (root mean square, and 0.64 at worst), and the change from one channel to another 0.13 eV off, while three monolayer transistors' electron barriers (Xing et al. and Liu et al.) were 0.16 to 0.63 eV under the calculated ones. The change from one contact to another is much less sure: in those spectra it was 0.23 eV off, no better than predicting no change (0.20), and in devices, mostly of thicker flakes that were calculated as one sheet, it was 0.34 eV off against 0.42, a gain that rests on one laboratory's series, with only 5 of 14 large calculated changes measured at half their size or more. One more measured contact gave no result, as its relaxation didn't settle. A later comparison, with one spectrum each of MoSSe, WSSe, PtTe₂, phosphorene, arsenene and PbI₂ (such as that of Sakano et al.), was worse: their hole barriers were 0.38 eV off (0.73 for phosphorene), and a change of channel 0.41 eV, against 0.73 for predicting none. Beyond those, only the dichalcogenides of Mo and W, PtSe₂, InSe and GaSe were compared. The other properties, the metallic compounds and most of the other contacts weren't.", "properties": {"electron barrier": {"bar": "missed, with an error of 0.23 eV in a change of contact in spectra, against 0.20 for predicting no change, though it met the bar in devices and, over all the spectra, for a change of channel", "least_change_taken_as_resolved": "0.45 eV"}, "hole barrier": {"bar": "missed, with an error of 0.23 eV in a change of contact in spectra, against 0.20 for predicting no change, though it met the bar in devices and, over all the spectra, for a change of channel", "least_change_taken_as_resolved": "0.45 eV"}}, "failed": {"a barrier's change between two contacts, against spectra": "an error in a change of 0.23 eV, against a bar of 0.40 and 0.20 for predicting no change, though it beat that against devices"}}, "limits": "This is an ideal, clean and static contact to an undoped sheet, unlike a metal that is evaporated straight onto one. The free sheet's edges are moved rigidly, which leaves out the contact's screening of the gap and the mixing of their states. Barriers read from transistors can be far lower. Only pure Fe, Co and Ni have spin, and no charge density wave is looked for, though a contact's free top layer can relax into one. A thin slab's work function and the change in its vacuum level swing with its thickness, and the sheet can settle differently on each slab. Here the two slabs' changes are 0.11 eV apart (2.4% of the work function).", "caution": "Some of these results are doubtful; see the notes after them.", "definitions": "The electron barrier is the sheet's conduction edge less the Fermi level, and the hole barrier the Fermi level less its valence edge. The spacing is between the two facing planes of atoms. The work of separation parts the two without letting either relax.", "free_sheet": {"structure": "1T", "lattice_A": [3.754, 3.754], "ionisation_energy_eV": 5.908, "electron_affinity_eV": 4.772}, "values": {"electron_barrier_eV": null, "hole_barrier_eV": null, "work_function_of_slab_underside_eV": 4.575, "vacuum_level_change_on_adding_sheet_eV": 0.26, "rigid_work_of_separation_J_per_m2": 0.946, "spacing_between_outer_planes_A": 2.326}, "cells": [{"contact_thickness": "5 planes", "contact_strains": [0.0331, -0.0059], "area_A2": 97.66, "weight": 0.5, "values": {"electron_barrier_eV": null, "hole_barrier_eV": null, "work_function_of_slab_underside_eV": 4.551, "vacuum_level_change_on_adding_sheet_eV": 0.314, "rigid_work_of_separation_J_per_m2": 0.963, "spacing_between_outer_planes_A": 2.329}, "largest_force_eV_per_A": 0.017, "structure_from_learned_potential": {"cell_A": [[7.509, 0.0, 0.0], [-0.0, 13.006, 0.0], [0.0, 0.0, 26.512]], "symbols": ["Hf", "Se", "Se", "Hf", "Se", "Se", "Hf", "Se", "Se", "Hf", "Se", "Se", "Hf", "Se", "Se", "Hf", "Se", "Se", "Hf", "Se", "Se", "Hf", "Se", "Se", "Cu", "Cu", "Cu", "Cu", "Cu", "Cu", "Cu", "Cu", "Cu", "Cu", "Cu", "Cu", "Cu", "Cu", "Cu", "Cu", "Cu", "Cu", "Cu", "Cu", "Cu", "Cu", "Cu", "Cu", "Cu", "Cu", "Cu", "Cu", "Cu", "Cu", "Cu", "Cu", "Cu", "Cu", "Cu", "Cu", "Cu", "Cu", "Cu", "Cu", "Cu", "Cu", "Cu", "Cu", "Cu", "Cu", "Cu", "Cu", "Cu", "Cu", "Cu", "Cu", "Cu", "Cu", "Cu", "Cu", "Cu", "Cu", "Cu", "Cu", "Cu", "Cu", "Cu", "Cu", "Cu", "Cu", "Cu", "Cu", "Cu", "Cu", "Cu", "Cu", "Cu", "Cu", "Cu"], "positions_A": [[5.501, 2.293, 17.936], [5.52, 4.494, 19.414], [7.393, 3.342, 16.308], [9.274, 2.286, 17.941], [9.256, 4.492, 19.42], [11.137, 3.311, 16.261], [7.392, 5.546, 17.847], [7.383, 7.702, 19.4], [9.292, 6.638, 16.228], [5.486, 8.801, 17.89], [5.514, 10.93, 19.488], [7.392, 9.902, 16.348], [11.136, 5.516, 17.863], [11.146, 7.685, 19.425], [12.991, 6.629, 16.239], [9.285, 8.796, 17.907], [9.261, 10.931, 19.5], [11.134, 9.957, 16.295], [7.393, 12.064, 17.972], [7.387, 14.232, 19.493], [9.268, 13.118, 16.352], [11.136, 12.062, 18.001], [11.145, 14.242, 19.512], [13.016, 13.117, 16.371], [4.998, 10.39, 13.956], [5.012, 7.787, 13.97], [5.009, 5.222, 13.951], [4.998, 2.613, 13.966], [5.008, -0.001, 13.969], [2.518, 10.389, 13.964], [2.491, 7.79, 13.964], [2.499, 5.215, 13.959], [2.514, 2.613, 13.973], [2.49, 0.001, 13.974], [0.001, 10.405, 13.963], [-0.001, 7.814, 13.91], [-0.0, 5.182, 13.95], [-0.002, 2.605, 13.958], [0.001, 0.004, 13.961], [6.257, 11.705, 12.243], [6.257, 9.104, 12.243], [6.257, 6.503, 12.243], [6.257, 3.902, 12.243], [6.257, 1.301, 12.243], [3.754, 11.705, 12.243], [3.754, 9.104, 12.243], [3.754, 6.503, 12.243], [3.754, 3.902, 12.243], [3.754, 1.301, 12.243], [1.252, 11.705, 12.243], [1.252, 9.104, 12.243], [1.252, 6.503, 12.243], [1.252, 3.902, 12.243], [1.252, 1.301, 12.243], [0.0, 0.0, 10.478], [0.0, 10.405, 10.478], [0.0, 7.804, 10.478], [0.0, 5.202, 10.478], [0.0, 2.601, 10.478], [5.006, 0.0, 10.478], [5.006, 10.405, 10.478], [5.006, 7.804, 10.478], [5.006, 5.202, 10.478], [5.006, 2.601, 10.478], [2.503, 0.0, 10.478], [2.503, 10.405, 10.478], [2.503, 7.804, 10.478], [2.503, 5.202, 10.478], [2.503, 2.601, 10.478], [1.252, 1.301, 8.702], [1.252, 11.705, 8.702], [1.252, 9.104, 8.702], [1.252, 6.503, 8.702], [1.252, 3.902, 8.702], [6.257, 1.301, 8.702], [6.257, 11.705, 8.702], [6.257, 9.104, 8.702], [6.257, 6.503, 8.702], [6.257, 3.902, 8.702], [3.754, 1.301, 8.702], [3.754, 11.705, 8.702], [3.754, 9.104, 8.702], [3.754, 6.503, 8.702], [3.754, 3.902, 8.702], [2.503, 2.601, 7.0], [2.503, 0.0, 7.0], [2.503, 10.405, 7.0], [2.503, 7.804, 7.0], [2.503, 5.202, 7.0], [0.0, 2.601, 7.0], [0.0, 0.0, 7.0], [0.0, 10.405, 7.0], [0.0, 7.804, 7.0], [0.0, 5.202, 7.0], [5.006, 2.601, 7.0], [5.006, 0.0, 7.0], [5.006, 10.405, 7.0], [5.006, 7.804, 7.0], [5.006, 5.202, 7.0]]}, "structure_after_dft": {"cell_A": [[7.509, 0.0, 0.0], [-0.0, 13.006, 0.0], [0.0, 0.0, 26.512]], "symbols": ["Hf", "Se", "Se", "Hf", "Se", "Se", "Hf", "Se", "Se", "Hf", "Se", "Se", "Hf", "Se", "Se", "Hf", "Se", "Se", "Hf", "Se", "Se", "Hf", "Se", "Se", "Cu", "Cu", "Cu", "Cu", "Cu", "Cu", "Cu", "Cu", "Cu", "Cu", "Cu", "Cu", "Cu", "Cu", "Cu", "Cu", "Cu", "Cu", "Cu", "Cu", "Cu", "Cu", "Cu", "Cu", "Cu", "Cu", "Cu", "Cu", "Cu", "Cu", "Cu", "Cu", "Cu", "Cu", "Cu", "Cu", "Cu", "Cu", "Cu", "Cu", "Cu", "Cu", "Cu", "Cu", "Cu", "Cu", "Cu", "Cu", "Cu", "Cu", "Cu", "Cu", "Cu", "Cu", "Cu", "Cu", "Cu", "Cu", "Cu", "Cu", "Cu", "Cu", "Cu", "Cu", "Cu", "Cu", "Cu", "Cu", "Cu", "Cu", "Cu", "Cu", "Cu", "Cu", "Cu"], "positions_A": [[5.504, 2.276, 17.938], [5.518, 4.495, 19.392], [7.392, 3.312, 16.31], [9.275, 2.277, 17.943], [9.259, 4.495, 19.397], [11.142, 3.309, 16.26], [7.391, 5.538, 17.822], [7.387, 7.692, 19.375], [9.287, 6.634, 16.205], [5.501, 8.806, 17.877], [5.515, 10.919, 19.483], [7.394, 9.926, 16.331], [11.14, 5.528, 17.844], [11.146, 7.689, 19.395], [13.001, 6.628, 16.217], [9.278, 8.806, 17.887], [9.262, 10.92, 19.49], [11.141, 9.955, 16.284], [7.39, 12.056, 17.974], [7.388, 14.226, 19.494], [9.272, 13.119, 16.356], [11.14, 12.055, 17.998], [11.144, 14.229, 19.512], [13.012, 13.114, 16.369], [4.996, 10.39, 13.959], [5.014, 7.79, 13.966], [5.009, 5.223, 13.951], [4.997, 2.613, 13.975], [5.016, 0.007, 13.98], [2.514, 10.388, 13.969], [2.491, 7.79, 13.962], [2.501, 5.217, 13.957], [2.512, 2.618, 13.983], [2.492, 0.006, 13.985], [-0.003, 10.396, 13.965], [0.001, 7.806, 13.908], [0.001, 5.187, 13.953], [-0.003, 2.619, 13.966], [0.004, -0.004, 13.956], [6.257, 11.705, 12.239], [6.257, 9.104, 12.239], [6.257, 6.503, 12.239], [6.257, 3.902, 12.239], [6.257, 1.301, 12.239], [3.754, 11.705, 12.239], [3.754, 9.104, 12.239], [3.754, 6.503, 12.239], [3.754, 3.902, 12.239], [3.754, 1.301, 12.239], [1.252, 11.705, 12.239], [1.252, 9.104, 12.239], [1.252, 6.503, 12.239], [1.252, 3.902, 12.239], [1.252, 1.301, 12.239], [0.0, 0.0, 10.471], [0.0, 10.405, 10.471], [0.0, 7.804, 10.471], [0.0, 5.202, 10.471], [0.0, 2.601, 10.471], [5.006, 0.0, 10.471], [5.006, 10.405, 10.471], [5.006, 7.804, 10.471], [5.006, 5.202, 10.471], [5.006, 2.601, 10.471], [2.503, 0.0, 10.471], [2.503, 10.405, 10.471], [2.503, 7.804, 10.471], [2.503, 5.202, 10.471], [2.503, 2.601, 10.471], [1.252, 1.301, 8.712], [1.252, 11.705, 8.712], [1.252, 9.104, 8.712], [1.252, 6.503, 8.712], [1.252, 3.902, 8.712], [6.257, 1.301, 8.712], [6.257, 11.705, 8.712], [6.257, 9.104, 8.712], [6.257, 6.503, 8.712], [6.257, 3.902, 8.712], [3.754, 1.301, 8.712], [3.754, 11.705, 8.712], [3.754, 9.104, 8.712], [3.754, 6.503, 8.712], [3.754, 3.902, 8.712], [2.503, 2.601, 7.013], [2.503, 0.0, 7.013], [2.503, 10.405, 7.013], [2.503, 7.804, 7.013], [2.503, 5.202, 7.013], [0.0, 2.601, 7.013], [0.0, 0.0, 7.013], [0.0, 10.405, 7.013], [0.0, 7.804, 7.013], [0.0, 5.202, 7.013], [5.006, 2.601, 7.013], [5.006, 0.0, 7.013], [5.006, 10.405, 7.013], [5.006, 7.804, 7.013], [5.006, 5.202, 7.013]]}}, {"contact_thickness": "6 planes", "contact_strains": [0.0331, -0.0059], "area_A2": 97.66, "weight": 0.5, "values": {"electron_barrier_eV": null, "hole_barrier_eV": null, "work_function_of_slab_underside_eV": 4.599, "vacuum_level_change_on_adding_sheet_eV": 0.206, "rigid_work_of_separation_J_per_m2": 0.929, "spacing_between_outer_planes_A": 2.324}, "largest_force_eV_per_A": 0.026, "structure_from_learned_potential": {"cell_A": [[7.509, 0.0, 0.0], [-0.0, 13.006, 0.0], [0.0, 0.0, 28.289]], "symbols": ["Hf", "Se", "Se", "Hf", "Se", "Se", "Hf", "Se", "Se", "Hf", "Se", "Se", "Hf", "Se", "Se", "Hf", "Se", "Se", "Hf", "Se", "Se", "Hf", "Se", "Se", "Cu", "Cu", "Cu", "Cu", "Cu", "Cu", "Cu", "Cu", "Cu", "Cu", "Cu", "Cu", "Cu", "Cu", "Cu", "Cu", "Cu", "Cu", "Cu", "Cu", "Cu", "Cu", "Cu", "Cu", "Cu", "Cu", "Cu", "Cu", "Cu", "Cu", "Cu", "Cu", "Cu", "Cu", "Cu", "Cu", "Cu", "Cu", "Cu", "Cu", "Cu", "Cu", "Cu", "Cu", "Cu", "Cu", "Cu", "Cu", "Cu", "Cu", "Cu", "Cu", "Cu", "Cu", "Cu", "Cu", "Cu", "Cu", "Cu", "Cu", "Cu", "Cu", "Cu", "Cu", "Cu", "Cu", "Cu", "Cu", "Cu", "Cu", "Cu", "Cu", "Cu", "Cu", "Cu", "Cu", "Cu", "Cu", "Cu", "Cu", "Cu", "Cu", "Cu", "Cu", "Cu", "Cu", "Cu", "Cu", "Cu", "Cu"], "positions_A": [[5.028, 8.437, 19.609], [5.03, 10.57, 21.201], [6.936, 9.551, 18.043], [8.785, 8.403, 19.646], [8.784, 10.557, 21.232], [10.631, 9.556, 18.042], [6.929, 11.695, 19.717], [6.904, 13.838, 21.287], [8.784, 12.817, 18.092], [5.029, 14.95, 19.746], [5.032, 17.139, 21.23], [6.914, 15.979, 18.116], [10.638, 11.697, 19.719], [10.666, 13.84, 21.289], [12.538, 12.779, 18.154], [8.785, 14.941, 19.769], [8.786, 17.143, 21.249], [10.654, 15.978, 18.113], [6.919, 18.178, 19.665], [6.894, 20.367, 21.17], [8.786, 19.224, 17.993], [10.651, 18.177, 19.665], [10.676, 20.366, 21.172], [12.538, 19.245, 18.03], [5.008, 10.4, 15.681], [5.006, 7.774, 15.73], [5.007, 5.213, 15.72], [5.008, 2.612, 15.724], [5.007, -0.0, 15.734], [2.515, 10.392, 15.73], [2.502, 7.813, 15.706], [2.496, 5.209, 15.733], [2.514, 2.606, 15.737], [2.49, -0.011, 15.736], [-0.007, 10.394, 15.732], [0.002, 7.816, 15.703], [0.009, 5.208, 15.731], [-0.006, 2.605, 15.736], [0.014, -0.011, 15.734], [6.257, 11.705, 14.004], [6.257, 9.104, 14.004], [6.257, 6.503, 14.004], [6.257, 3.902, 14.004], [6.257, 1.301, 14.004], [3.754, 11.705, 14.004], [3.754, 9.104, 14.004], [3.754, 6.503, 14.004], [3.754, 3.902, 14.004], [3.754, 1.301, 14.004], [1.252, 11.705, 14.004], [1.252, 9.104, 14.004], [1.252, 6.503, 14.004], [1.252, 3.902, 14.004], [1.252, 1.301, 14.004], [0.0, 0.0, 12.24], [0.0, 10.405, 12.24], [0.0, 7.804, 12.24], [0.0, 5.202, 12.24], [0.0, 2.601, 12.24], [5.006, 0.0, 12.24], [5.006, 10.405, 12.24], [5.006, 7.804, 12.24], [5.006, 5.202, 12.24], [5.006, 2.601, 12.24], [2.503, 0.0, 12.24], [2.503, 10.405, 12.24], [2.503, 7.804, 12.24], [2.503, 5.202, 12.24], [2.503, 2.601, 12.24], [1.252, 1.301, 10.479], [1.252, 11.705, 10.479], [1.252, 9.104, 10.479], [1.252, 6.503, 10.479], [1.252, 3.902, 10.479], [6.257, 1.301, 10.479], [6.257, 11.705, 10.479], [6.257, 9.104, 10.479], [6.257, 6.503, 10.479], [6.257, 3.902, 10.479], [3.754, 1.301, 10.479], [3.754, 11.705, 10.479], [3.754, 9.104, 10.479], [3.754, 6.503, 10.479], [3.754, 3.902, 10.479], [2.503, 2.601, 8.705], [2.503, 0.0, 8.705], [2.503, 10.405, 8.705], [2.503, 7.804, 8.705], [2.503, 5.202, 8.705], [0.0, 2.601, 8.705], [0.0, 0.0, 8.705], [0.0, 10.405, 8.705], [0.0, 7.804, 8.705], [0.0, 5.202, 8.705], [5.006, 2.601, 8.705], [5.006, 0.0, 8.705], [5.006, 10.405, 8.705], [5.006, 7.804, 8.705], [5.006, 5.202, 8.705], [3.754, 3.902, 7.0], [3.754, 1.301, 7.0], [3.754, 11.705, 7.0], [3.754, 9.104, 7.0], [3.754, 6.503, 7.0], [1.252, 3.902, 7.0], [1.252, 1.301, 7.0], [1.252, 11.705, 7.0], [1.252, 9.104, 7.0], [1.252, 6.503, 7.0], [6.257, 3.902, 7.0], [6.257, 1.301, 7.0], [6.257, 11.705, 7.0], [6.257, 9.104, 7.0], [6.257, 6.503, 7.0]]}, "structure_after_dft": {"cell_A": [[7.509, 0.0, 0.0], [-0.0, 13.006, 0.0], [0.0, 0.0, 28.289]], "symbols": ["Hf", "Se", "Se", "Hf", "Se", "Se", "Hf", "Se", "Se", "Hf", "Se", "Se", "Hf", "Se", "Se", "Hf", "Se", "Se", "Hf", "Se", "Se", "Hf", "Se", "Se", "Cu", "Cu", "Cu", "Cu", "Cu", "Cu", "Cu", "Cu", "Cu", "Cu", "Cu", "Cu", "Cu", "Cu", "Cu", "Cu", "Cu", "Cu", "Cu", "Cu", "Cu", "Cu", "Cu", "Cu", "Cu", "Cu", "Cu", "Cu", "Cu", "Cu", "Cu", "Cu", "Cu", "Cu", "Cu", "Cu", "Cu", "Cu", "Cu", "Cu", "Cu", "Cu", "Cu", "Cu", "Cu", "Cu", "Cu", "Cu", "Cu", "Cu", "Cu", "Cu", "Cu", "Cu", "Cu", "Cu", "Cu", "Cu", "Cu", "Cu", "Cu", "Cu", "Cu", "Cu", "Cu", "Cu", "Cu", "Cu", "Cu", "Cu", "Cu", "Cu", "Cu", "Cu", "Cu", "Cu", "Cu", "Cu", "Cu", "Cu", "Cu", "Cu", "Cu", "Cu", "Cu", "Cu", "Cu", "Cu", "Cu", "Cu"], "positions_A": [[5.029, 8.439, 19.576], [5.031, 10.561, 21.177], [6.927, 9.564, 18.006], [8.786, 8.43, 19.607], [8.784, 10.559, 21.2], [10.642, 9.567, 18.004], [6.918, 11.698, 19.696], [6.904, 13.833, 21.269], [8.785, 12.817, 18.076], [5.03, 14.936, 19.73], [5.031, 17.14, 21.202], [6.914, 15.973, 18.099], [10.652, 11.697, 19.698], [10.665, 13.834, 21.27], [12.538, 12.792, 18.124], [8.785, 14.937, 19.749], [8.784, 17.141, 21.221], [10.656, 15.974, 18.096], [6.917, 18.174, 19.637], [6.899, 20.37, 21.126], [8.786, 19.228, 17.958], [10.653, 18.174, 19.638], [10.67, 20.37, 21.128], [12.538, 19.232, 18.004], [5.006, 10.396, 15.679], [5.006, 7.778, 15.728], [5.007, 5.213, 15.717], [5.006, 2.595, 15.718], [5.007, -0.009, 15.73], [2.514, 10.394, 15.724], [2.5, 7.814, 15.697], [2.495, 5.213, 15.735], [2.514, 2.616, 15.74], [2.491, -0.008, 15.736], [-0.01, 10.395, 15.724], [0.002, 7.816, 15.694], [0.008, 5.212, 15.733], [-0.01, 2.616, 15.739], [0.012, -0.008, 15.735], [6.257, 11.705, 13.996], [6.257, 9.104, 13.996], [6.257, 6.503, 13.996], [6.257, 3.902, 13.996], [6.257, 1.301, 13.996], [3.754, 11.705, 13.996], [3.754, 9.104, 13.996], [3.754, 6.503, 13.996], [3.754, 3.902, 13.996], [3.754, 1.301, 13.996], [1.252, 11.705, 13.996], [1.252, 9.104, 13.996], [1.252, 6.503, 13.996], [1.252, 3.902, 13.996], [1.252, 1.301, 13.996], [0.0, 0.0, 12.233], [0.0, 10.405, 12.233], [0.0, 7.804, 12.233], [0.0, 5.202, 12.233], [0.0, 2.601, 12.233], [5.006, 0.0, 12.233], [5.006, 10.405, 12.233], [5.006, 7.804, 12.233], [5.006, 5.202, 12.233], [5.006, 2.601, 12.233], [2.503, 0.0, 12.233], [2.503, 10.405, 12.233], [2.503, 7.804, 12.233], [2.503, 5.202, 12.233], [2.503, 2.601, 12.233], [1.252, 1.301, 10.486], [1.252, 11.705, 10.486], [1.252, 9.104, 10.486], [1.252, 6.503, 10.486], [1.252, 3.902, 10.486], [6.257, 1.301, 10.486], [6.257, 11.705, 10.486], [6.257, 9.104, 10.486], [6.257, 6.503, 10.486], [6.257, 3.902, 10.486], [3.754, 1.301, 10.486], [3.754, 11.705, 10.486], [3.754, 9.104, 10.486], [3.754, 6.503, 10.486], [3.754, 3.902, 10.486], [2.503, 2.601, 8.729], [2.503, 0.0, 8.729], [2.503, 10.405, 8.729], [2.503, 7.804, 8.729], [2.503, 5.202, 8.729], [0.0, 2.601, 8.729], [0.0, 0.0, 8.729], [0.0, 10.405, 8.729], [0.0, 7.804, 8.729], [0.0, 5.202, 8.729], [5.006, 2.601, 8.729], [5.006, 0.0, 8.729], [5.006, 10.405, 8.729], [5.006, 7.804, 8.729], [5.006, 5.202, 8.729], [3.754, 3.902, 7.026], [3.754, 1.301, 7.026], [3.754, 11.705, 7.026], [3.754, 9.104, 7.026], [3.754, 6.503, 7.026], [1.252, 3.902, 7.026], [1.252, 1.301, 7.026], [1.252, 11.705, 7.026], [1.252, 9.104, 7.026], [1.252, 6.503, 7.026], [6.257, 3.902, 7.026], [6.257, 1.301, 7.026], [6.257, 11.705, 7.026], [6.257, 9.104, 7.026], [6.257, 6.503, 7.026]]}}], "notes_on_the_results": {"why_null": "Values of electron_barrier_eV and hole_barrier_eV that aren't known to be sound are left out.", "notes": ["some of the sheet's atoms lie about a bond's length from the contact's, so mixed states may lie in its gap"]}, "run_times": ["starting structure from the learned potential PET-MAD, 2 runs (99 to 114 atoms): 33 to 45 s each on 16 vCPUs (Intel Xeon).", "r²SCAN+rVV10 relaxation in our DFT code, 2 runs (99 to 114 atoms): 614 to 688 s each on 60 vCPUs (AMD EPYC, Intel Xeon).", "r²SCAN+rVV10 single point in our DFT code, 2 runs (99 to 114 atoms): 218 to 264 s each on 60 vCPUs (AMD EPYC, Intel Xeon).", "r²SCAN+rVV10 single points on the whole and its two parts in our DFT code, 2 runs (99 to 114 atoms): 198 to 317 s each on 60 vCPUs (AMD EPYC, Intel Xeon).", "single point in r²SCAN+rVV10, in our DFT code, 2 runs (75 to 90 atoms): 84 to 99 s each on 16 vCPUs (AMD EPYC)."]}